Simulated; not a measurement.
{"fragment": "Al(CH3)2Cl", "formula": "AlC2H6Cl", "covered_by": "N(CH3)2*, 5 in the cell, or 3.6 a nm²", "face": "Al₃Ta(110)", "about": "Part of a network of reactions for the thermal atomic layer deposition of Al3Ta on itself. The slab was cut from the crystal at rev-vdW-DF2's lattice (a = 3.846, c = 8.550 Å), and is 8.1 Å thick, with its lowest 57% of atoms held and Al outermost. In rev-vdW-DF2 it had the lowest surface energy of 23 endings of 9 low-index faces that aren't polar, each in its smallest cell, at chemical potentials midway between those of the film's equilibria with its two neighbouring solids. In rev-vdW-DF2's tests of this slab with Cl, CO and an adatom, a finer k-mesh than the energies' moved an energy of adsorption by up to 0.01 eV (0.7%), a wider cell (where the site was the same) by 0.01 eV (0.6%), and more held layers by 0.04 eV (2.3%), where the percentages are of those energies' mean size.", "method": "Plane-wave PAW DFT in our DFT code. rev-vdW-DF2 made the structures and vibrations, from starts that learned potentials proposed, and r²SCAN+rVV10, optB88-vdW and RPBE are single points on those structures. optB88-vdW is close kin to rev-vdW-DF2, so their agreement shows little. RPBE has no dispersion, so it binds large fragments too weakly, to the slab and to each other. A star marks what is adsorbed. Energies are electronic, with no zero-point energy unless they say so. PET-MAD ran with D3 dispersion. The slab is Al66Ta18, with its lowest 48 atoms held, in a cell of 1.40 nm² by 27.5 Å, with a dipole correction. Its k-mesh is 2×2 shifted for structures and 3×3 for energies, which are extrapolated from a Gaussian smearing of 0.2 eV. Each energy had a search for lower electronic states. rev-vdW-DF2's also tested for a magnet, and the other methods have spin only where it found one. In a bond or a structure the slab's atoms are marked (s) and the layer's (l), and z is from the slab's highest atom under the layer alone. Atoms count as bonded within 1.22 times the sum of their covalent radii plus 0.1 Å, and hollows of different stacking aren't told apart. Wavenumbers are with the slab held still, so by the reduced mass the stretch of a bond to one of its atoms is too low, by up to about half where that atom is much the lighter. The layer is held still too, so the stretch of a heavy atom's bond to one of its light atoms can be several times too low. The layer's copies are spectators, and whatever the equation names is added to them. Every structure has that same count, which stay whole on the slab but are arranged anew, and its energy is taken against the layer alone, as its own search arranged it, which needn't be the lowest way. What is added can squeeze the spectators into the rest of a small cell, which can cost more than on a wide face at this coverage. Only a metal atom that is added, bare or in a complex, may bond to spectators, and not if one of its ligands is their like. Any other bond to one counts as another species, and so as another step. Whether such a layer would form, or last at a process's temperature, isn't tested here.", "the_layer_alone_in_rev-vdW-DF2": {"copies_by_their_bonds": {"N to 2 Al": 5}}, "known_errors": ["Against 9 binding energies of H, O and small molecules on Ru, Rh and Ir, derived from measurements, the mean absolute error was 0.33 eV (29% of the mean size) in rev-vdW-DF2, 0.49 (43%) in r²SCAN+rVV10, 0.33 (29%) in optB88-vdW and 0.29 (25%) in RPBE. In rev-vdW-DF2, all of them were too strong. RPBE's error is mostly that of NH₃ and two alkanes, which it binds too weakly or not at all. In rev-vdW-DF2, 7 differences between them of over 0.2 eV (0.61 on average) were 25% off, and 100% had the right sign. So rev-vdW-DF2 missed our pass mark (0.2 eV and 25%, with differences under 50% off and 85% right in sign). Trends between faces are barely tested. No measured case had a halogen, a precursor or a large ligand, or was on Mo or a compound.", "In all 26 whole reactions that were checked against tabulated enthalpies (of metal halides, carbonyls and RuO₄), all four methods put the way from the gaseous precursor to the film too far uphill, by a mean 1.6 to 1.9 eV a molecule (47% to 57% of the mean size). Their spread doesn't show this error, and how it's shared among the steps is unknown.", "That check is of clean faces. Among spectators only two values were checked, water's binding among O on Ru and CO's barrier to burning among O on Rh (with 0.44 of a layer, against the measured 0.5), and the mean absolute error was 0.18 eV (20% of the mean size) in rev-vdW-DF2, 0.33 (37%) in r²SCAN+rVV10, 0.18 (21%) in optB88-vdW and 0.27 (30%) in RPBE. These are too few for a pass.", "A lower arrangement may exist. A fragment that is no step's reactant has seldom had such a start.", "Of 161 random states and tops on covered faces, a search twice as long from another seed found one lower by over 0.1 eV for 29 (18%), by 1.12 eV at most, and only a higher one for 25. It found one for 1 of the 2 that had none.", "In 14 random cases with no spin in the narrower cells, VASP's r²SCAN+rVV10 gave the saddles' heights over their two ends within 0.008 eV of this program's on average (1.0% of their mean size), and 0.04 eV at worst."], "search": "The learned potential PET-MAD relaxed 56 starts, and then 32 changes to the lowest. The starts brought the free molecule down onto the layer or into a hole in it, or took its poses from the clean face, so a lower form may lie behind a barrier. Some were set aside, as it broke up (5 starts). Another learned potential relaxed the lowest again. DFT relaxed 5 of the proposed structures.", "reaction": "Al(CH3)2Cl(g) → Al(CH3)2Cl*", "its_energy_eV": {"covered": {"rev-vdW-DF2": -0.7, "r²SCAN+rVV10": -0.96, "optB88-vdW": -0.71, "RPBE": 1.1, "range": "2.06 eV, 237% of their mean size (0.26 eV without RPBE)", "signs": "differ, but only by RPBE's"}, "clean": {"rev-vdW-DF2": -1.51, "r²SCAN+rVV10": -1.69, "optB88-vdW": -1.48, "RPBE": -0.62}}, "rise_from_the_clean_face_eV": {"rev-vdW-DF2": 0.82, "r²SCAN+rVV10": 0.74, "optB88-vdW": 0.77, "RPBE": 1.72, "range": "0.98 eV, 97% of their mean size (0.08 eV without RPBE)", "signs": "agree"}, "entrance": "PET-MAD pressed the molecule through the layer onto the slab and lifted it off in several ways, and DFT relaxed only the highest point of the lowest one or two, with the height of its centre held and springs that keep its bonds from stretching far, which can raise it. A point whose layer then moved by over 0.8 Å is passed over, so the easiest way in may be lower. It lay 3.1 Å from the slab, and at -0.49 eV against the free molecule in rev-vdW-DF2. So no clear barrier over the gas was seen, but the potential may hide one further in. The layer moved by up to 0.5 Å in that relaxation, so a point further in may lie higher.", "in_rev-vdW-DF2": {"bonded": "Al to 2 Al and 1 Ta; C to 1 Al; Cl to 1 Al", "bonded_on_the_clean_face": "Al to 3 Al and 1 Ta; C to 1 Al; Cl to 1 Al", "bonds_to_the_slab_Å": {"Al1–Al(s)": [2.67, 2.88], "Al1–Ta(s)": [2.8], "C6–Al(s)": [2.24], "Cl10–Al(s)": [2.41]}, "own_bonds_Å": {"Al1–C2": 2.0, "Al1–C6": 2.24, "Al1–Cl10": 2.47}, "bader_charge_e": -0.98, "bader_charges_e": {"Al1": 1.42, "C2": -0.67, "C6": -0.83, "Cl10": -0.86}, "work_function_eV": {"the_layer_alone": 3.1, "with_it": 3.32}, "wavenumbers_cm-1": "106 116 139 143 161 192 209 230 241 267 287 311 376 541 584 633 656 661 1173 1191 1380 1397 1407 1414 2910 2935 2973 3006 3030 3041", "to_the_nearest_spectators_Å": ["H3–H(l) 1.74", "H9–H(l) 2.14", "H7–H(l) 2.33"], "structure_Å": "Al1 0.00 0.00 1.49; C2 -0.12 -1.18 3.10; H3 0.85 -1.44 3.54; H4 -0.69 -0.67 3.89; H5 -0.62 -2.14 2.88; C6 1.37 1.61 2.22; H7 2.47 1.61 2.29; H8 1.03 1.11 3.14; H9 1.01 2.64 2.34; Cl10 -1.66 1.64 2.30; Ta(s) -0.14 -0.39 -1.29; Al(s) -1.55 1.83 -0.10; Al(s) 1.28 1.80 -0.01; H(l) 2.47 -0.98 3.09; H(l) 2.54 4.00 1.69; H(l) 4.55 0.96 3.10"}, "run_times": ["a search for a fragment's layers with the learned potential PET-MAD (174 atoms): 5,022 s on 16 vCPUs (AMD EPYC).", "anneals by molecular dynamics, and relaxations with a learned potential, and not DFT (129 atoms): 74 s on one shared H100.", "relaxations with a learned potential, and not DFT, 2 runs (129 to 139 atoms): 1 to 2 s each on one shared H100.", "rev-vdW-DF2 relaxation of a slab in our DFT code, 9 runs (129 to 139 atoms): 98 to 357 s each on 16 vCPUs (AMD EPYC, Intel Xeon).", "rev-vdW-DF2 single point on a slab in our DFT code, with a search for lower electronic states, 7 runs (129 to 139 atoms): 41 to 1,151 s each on 16 vCPUs (AMD EPYC, Intel Xeon).", "a search for a fragment's poses with the learned potential PET-MAD (94 atoms): 876 s on 16 vCPUs (AMD EPYC).", "a search for a fragment's poses among spectators with the learned potential PET-MAD (139 atoms): 1,546 s on 16 vCPUs (Intel Xeon).", "r²SCAN+rVV10 single point on a slab in our DFT code, with a search for lower electronic states, 4 runs (129 to 139 atoms): 173 to 286 s each on 16 vCPUs (AMD EPYC).", "optB88-vdW single point on a slab in our DFT code, with a search for lower electronic states, 4 runs (129 to 139 atoms): 72 to 97 s each on 16 vCPUs (AMD EPYC).", "RPBE single point on a slab in our DFT code, with a search for lower electronic states, 4 runs (129 to 139 atoms): 44 to 64 s each on 16 vCPUs (AMD EPYC).", "rev-vdW-DF2 force constants of an adsorbate by finite differences in our DFT code, 2 runs (139 atoms): 702 to 1,925 s each on 16 vCPUs (AMD EPYC, Intel Xeon).", "rev-vdW-DF2 relaxation with a molecule's height held in our DFT code, with the learned potential PET-MAD choosing the steps, 2 runs (139 atoms): 107 to 574 s each on 16 vCPUs (AMD EPYC)."]}